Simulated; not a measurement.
{"material": "amorphous Ni₇₅P₁₅Mo₁₀", "nominal_atomic_percent": {"Mo": 10, "Ni": 75, "P": 15}, "how_its_cells_were_made": "The learned potential PET-MAD-S 1.6 cooled 6 melts of about 100 atoms (starting temperature 1700 to 1900 K) at 19 to 21 K/ps, with its pressure corrected to DFT's, to 45% of their starting temperature, and then to 300 K in a few ps. VASP, in r²SCAN at one k-point, with collinear spin from a ferromagnetic start, then relaxed each glass's atoms and volume at 0 K. So fast a quench leaves more disorder than a real glass has, and the composition may really crystallise or unmix.", "cell": "Number 4 of 6. One cell's values scatter about the glass's.", "atoms_in_the_cell": {"Mo": 10, "Ni": 77, "P": 16}, "structure": {"method": "A learned potential's quench, relaxed in r²SCAN by VASP.", "cubic_cell_side_angstrom": 10.51, "positions_angstrom": {"Mo": [[3.64, 4.38, 0.87], [3.14, 9.78, 8.18], [0.87, 3.05, 5.82], [6.65, 4.02, 9.6], [0.44, 5.12, 9.42], [2.36, 3.27, 9.31], [4.81, 2.25, 0.25], [2.34, 1.85, 3.98], [5.91, 8.25, 0.78], [6.16, 4.44, 1.61]], "Ni": [[7.47, 9.9, 8.02], [4.77, 5.24, 6.08], [8.34, 7.41, 7.27], [6.07, 6.9, 2.87], [2.59, 6.61, 3.36], [0.71, 0.74, 1.64], [0.75, 9.67, 9.95], [0.81, 0.45, 5.71], [6.87, 5.03, 4.34], [2.03, 4.22, 2.85], [2.81, 4.36, 4.95], [6.48, 5.51, 7.7], [5.86, 2.95, 7.11], [8.94, 6.69, 4.58], [4.51, 5.17, 3.43], [4.01, 6.74, 1.43], [9.85, 9.1, 4.06], [2.81, 6.69, 5.82], [2.62, 0.68, 10.15], [6.22, 0.31, 0.84], [6.55, 7.6, 8.93], [3.77, 8.02, 9.85], [0.77, 5.56, 4.81], [0.72, 3.72, 0.91], [6.48, 7.15, 5.69], [1.62, 6.0, 1.17], [6.77, 1.55, 9.03], [4.16, 0.57, 2.31], [9.83, 6.72, 0.63], [2.25, 8.65, 1.22], [0.46, 1.72, 9.94], [1.64, 1.39, 7.85], [3.42, 2.97, 6.69], [10.23, 5.15, 2.69], [6.37, 1.8, 2.8], [2.05, 4.94, 7.27], [5.24, 5.98, 10.04], [0.78, 9.55, 7.52], [2.51, 2.24, 1.43], [8.21, 3.36, 2.9], [8.35, 3.47, 7.18], [10.05, 9.21, 1.45], [5.41, 9.87, 9.26], [8.68, 0.84, 2.63], [9.27, 4.18, 4.88], [10.11, 5.27, 7.06], [9.13, 9.62, 6.26], [8.26, 7.86, 2.54], [3.25, 0.7, 6.24], [8.79, 0.46, 10.3], [7.07, 2.72, 4.96], [8.86, 4.45, 0.75], [4.41, 6.97, 7.77], [4.43, 4.29, 8.5], [2.85, 5.84, 9.51], [7.4, 6.37, 0.57], [0.39, 7.43, 2.66], [4.27, 2.91, 2.88], [4.19, 1.6, 8.5], [6.5, 9.67, 3.02], [8.53, 5.68, 9.05], [9.28, 1.73, 5.14], [4.19, 8.65, 2.89], [7.43, 2.36, 0.78], [7.29, 0.28, 4.97], [10.22, 7.51, 8.75], [2.03, 7.53, 7.96], [0.15, 7.52, 6.34], [8.4, 8.44, 10.12], [5.04, 1.26, 4.68], [2.44, 9.03, 5.82], [8.91, 2.92, 9.45], [9.52, 1.16, 7.68], [5.15, 9.11, 5.18], [1.67, 9.59, 3.37], [0.07, 2.76, 3.16], [5.53, 0.34, 6.94]], "P": [[4.95, 3.43, 4.93], [3.53, 10.25, 4.29], [9.49, 9.62, 8.62], [7.73, 8.67, 4.66], [8.15, 5.65, 2.62], [4.07, 9.86, 0.57], [1.41, 7.49, 10.11], [4.55, 7.04, 4.54], [7.5, 1.42, 6.82], [9.6, 2.28, 1.09], [8.05, 5.47, 6.23], [1.18, 7.76, 4.57], [0.1, 0.63, 3.72], [5.68, 8.69, 7.29], [7.95, 9.65, 1.35], [0.08, 3.15, 8.08]]}}, "density": {"method": "The volume that VASP's r²SCAN gave after the learned potential's quench.", "known_error": "Against 31 measured amorphous metals it was 3% high on average, and its root-mean-square error in a change was 9%.", "g_per_cm3": 8.55}}